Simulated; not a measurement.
{"title": "GeH₃SiH₃(g) → GeH₃* + SiH₃*, at the two atoms of one dimer (bare Ge and bare Ge) on otherwise H-covered Ge(001)-2×1", "sort": "dissociative adsorption", "process": "epitaxy on Ge from the vapour, or its doping, pretreatment or contamination", "equation": "GeH₃SiH₃(g) → GeH₃* + SiH₃*", "surface": "H-covered Ge(001)-2×1: rows of dimers, eight to a cell. Each dangling bond bears H, except at the reacting site. The site is the two atoms of one dimer (Ge and Ge), which are bare. What it costs to uncover a site isn't counted. In the equation, * marks a group on the surface.", "molecules": ["germylsilane"], "series": [{"series": "dissociative adsorption, as the reaction changes (crystal: Ge; face: (001)-2×1; cover of the other sites: H; at the two atoms of one dimer (bare Ge and bare Ge))", "what_changes": "the reaction", "here": "GeH₃SiH₃(g) → GeH₃* + SiH₃*"}, {"series": "dissociative adsorption, as the crystal changes (reaction: GeH₃SiH₃(g) → GeH₃* + SiH₃*; face: (001)-2×1; cover of the other sites: H; site: the two atoms of one dimer)", "what_changes": "the crystal", "here": "Ge, at the two atoms of one dimer (bare Ge and bare Ge)"}, {"series": "dissociative adsorption, as the face changes (reaction: GeH₃SiH₃(g) → GeH₃* + SiH₃*; crystal: Ge; cover of the other sites: H)", "what_changes": "the face", "here": "(001)-2×1, at the two atoms of one dimer (bare Ge and bare Ge)"}], "method": {"slab": "The slab has 7 atomic layers, and was built at the bulk's r²SCAN+rVV10 lattice constants. Its lowest two layers are held, as is the underside's ending of H. The top's reconstruction and cover were chosen, and weren't tested against others. For this record DFT relaxed all but the 64 held atoms of the slab's 158 (Ge₁₁₂H₄₆), in a periodic cell of 16.00 by 16.00 Å at 90° (2.56 nm²) that is 27.5 Å high.", "dft": "Plane-wave PAW DFT in our DFT code, with a cutoff of 510 eV (around which the plane waves fade out), the single k-point (0.25, 0.25), Gaussian smearing of 0.02 eV and a dipole correction. Each gas is one molecule in a box, at the same cutoff. Structures were converged on r²SCAN+rVV10's own forces, to 0.03 eV/Å unless a doubt says otherwise, by our optimiser, in which a learned potential only chooses the next point. Each energy is then a single point with a search for lower electronic states, magnetic ones included. The values in HSE06-D3(BJ), rev-vdW-DF2 and RPBE are such single points on r²SCAN+rVV10's structures, and not those methods' own minima or saddles. RPBE has no dispersion term, so can put a state that dispersion binds, as it does a large adsorbed molecule, far too high.", "search": "Paths were searched with the potential PET-MAD (PET-MAD-S 1.6, learned from r²SCAN without spin), with D3(BJ) added. From 2 choices of reacting atoms it relaxed 110 poses with the bonds half made, tried to climb from 19 of them to saddles, and drove the bonds from 10 other starts, and found 6 paths, repeats included. 3 of the lowest paths were then tried in DFT. The record gives one that runs downhill from the gas if there is one, and otherwise the lowest, preferring those without side reactions. Each saddle has a negative curvature in DFT, and was followed down on both sides. A lower path, or another reaction altogether, may exist. Any barrier between the gas and the path's start wasn't searched for in DFT.", "clusters": "A value “on a cluster” is the slab's in HSE06-D3(BJ), plus the named method's less HSE06-D3(BJ)'s on H18Ge10Si, which is cut from each structure around the reacting atoms, with H on its 12 cut bonds. A gas is its own cluster. Those runs are our DFT code's, all-electron and scalar-relativistic, with the functionals in x2c-TZVPPall with added diffuse functions, and with no counterpoise correction. Whatever the cluster leaves out, such as most of a molecule's binding by dispersion, stays the hybrid's. As a test of the cut, the change from r²SCAN+rVV10 to HSE06-D3(BJ) in the barrier differs by 0.00 eV between cluster and slab, or 0% of that value.", "zero_point_terms": "They are harmonic, from the vibrations of 14 atoms at and around the reacting bonds, with all the others held. Each is for r²SCAN+rVV10's own states, and needn't suit a method whose value is between others.", "warnings": "The optimiser's points go through the program's interface for dynamics, which can warn of a trajectory's energy whenever the search jumps to an unrelated structure. A real change of electronic state at a given structure shows against its single point, and is then listed as a doubt."}, "known_errors": ["This sort of step missed our check against measurements. Against 3 measured activation energies of hydrides' and HCl's sticking on Si(001) and Ge(001), with zero-point terms added and the lowest of our mechanisms for each, r²SCAN+rVV10 was off by 0.33 eV on average (98% of their mean size), and too low in each. On the same structures the error was 0.26 eV (77%) in HSE06-D3(BJ), 0.21 eV (62%) in rev-vdW-DF2, 0.19 eV (57%) in RPBE. An apparent activation energy of sticking is only a rough measure of the saddle's energy from the gas.", "In 94 random steps of this kind, a second search with two to four times the tries found a path more than 0.1 eV lower, or one with no barrier, in 6, where barriers averaged 1.0 eV. Six slower ones hadn't ended, and neither search can find a mechanism that wasn't among its routes.", "On our structures, mostly of non-metals, VASP's single points repeated 133 of r²SCAN+rVV10's barriers to 0.008 eV on average (1% of their mean size), and 159 reaction energies to 0.012 eV (1%). A finer k-mesh moved such values by under 0.01 eV on average (under 1%), and by 0.17 eV at most.", "Energies are electronic ones, extrapolated to no smearing, with no zero-point, thermal or entropy terms and no spin–orbit coupling. They hold for this slab and coverage, and the slab's size wasn't varied for this case."], "reacting_bonds": {"site_and_mechanism": "GeH₃ goes to a surface Ge atom and SiH₃ to the other", "bonds_to_form": ["Ge159–Ge12", "Si160–Ge11"], "bonds_to_break": ["Ge159–Si160"]}, "outcome": "One saddle was found on the path.", "values": [{"quantity": "barrier", "definition": "The energy of the saddle less that of the adsorbed complex. The path itself starts 0.06 eV above the latter, and no barrier between those two was calculated.", "eV": {"r²SCAN+rVV10": 0.5, "HSE06-D3(BJ)": 0.47, "rev-vdW-DF2": 0.54, "RPBE": 0.65, "ωB97M-V on a cluster": 0.52}, "agreement": "The slab's 3 methods with dispersion span 0.07 eV, or 14% of r²SCAN+rVV10's value.", "zero_point_term_to_add_eV": {"r²SCAN+rVV10": 0.01}}, {"quantity": "saddle's energy from the gas", "definition": "The energy of the saddle less that of the reactants apart. It's negative where the saddle lies below the gas's level.", "eV": {"r²SCAN+rVV10": -0.04, "HSE06-D3(BJ)": -0.26, "rev-vdW-DF2": 0.04, "RPBE": 0.89, "ωB97M-V on a cluster": -0.15}, "agreement": "The slab's 3 methods with dispersion disagree on the sign, and span 0.30 eV. RPBE, without dispersion, has the opposite sign to r²SCAN+rVV10.", "zero_point_term_to_add_eV": {"r²SCAN+rVV10": 0.03}}, {"quantity": "reverse barrier", "definition": "The energy of the saddle less that of the path's end.", "eV": {"r²SCAN+rVV10": 2.09, "HSE06-D3(BJ)": 2.07, "rev-vdW-DF2": 1.8, "RPBE": 2.09, "ωB97M-V on a cluster": 2.14}, "agreement": "The slab's 3 methods with dispersion span 0.29 eV, or 14% of r²SCAN+rVV10's value.", "zero_point_term_to_add_eV": {"r²SCAN+rVV10": 0.0}}, {"quantity": "largest rise", "definition": "Each method's own largest rise from one state to a later one, between the reactants and the products, among the states that it calculated. In r²SCAN+rVV10 it's from the adsorbed complex to the saddle.", "eV": {"r²SCAN+rVV10": 0.5, "HSE06-D3(BJ)": 0.47, "rev-vdW-DF2": 0.54, "RPBE": 0.89, "ωB97M-V on a cluster": 0.52}, "agreement": "The slab's 3 methods with dispersion span 0.07 eV, or 14% of r²SCAN+rVV10's value.", "zero_point_term_to_add_eV": {"r²SCAN+rVV10": 0.01}}, {"quantity": "adsorption energy", "definition": "The energy of the adsorbed complex less that of the reactants apart. It's negative where the gas binds, before it reacts. Only places near the reacting sites were searched.", "eV": {"r²SCAN+rVV10": -0.54, "HSE06-D3(BJ)": -0.72, "rev-vdW-DF2": -0.49, "RPBE": 0.24, "ωB97M-V on a cluster": -0.66}, "agreement": "The slab's 3 methods with dispersion agree on the sign, and span 0.23 eV, or 43% of r²SCAN+rVV10's value. RPBE, without dispersion, has the opposite sign to r²SCAN+rVV10.", "zero_point_term_to_add_eV": {"r²SCAN+rVV10": 0.02}}, {"quantity": "reaction energy", "definition": "The energy of the path's end less that of the reactants apart. It's negative where the step releases energy. The product is the minimum in which this path ends, and may not be the lowest.", "eV": {"r²SCAN+rVV10": -2.13, "HSE06-D3(BJ)": -2.33, "rev-vdW-DF2": -1.76, "RPBE": -1.2, "ωB97M-V on a cluster": -2.29}, "agreement": "The slab's 3 methods with dispersion agree on the sign, and span 0.57 eV, or 27% of r²SCAN+rVV10's value. RPBE, without dispersion, has the same sign as r²SCAN+rVV10.", "zero_point_term_to_add_eV": {"r²SCAN+rVV10": 0.03}}], "rate_constants": {"about": "log₁₀ of rates in s⁻¹ over one saddle at one site, by harmonic transition-state theory. Each takes its method's energies, and r²SCAN+rVV10's quantum vibrations of the atoms that the zero-point terms cover, with those under 50 cm⁻¹ raised to that. The spread is that of the methods with dispersion. It isn't the whole error, since tunnelling, other paths, anharmonic motion and the other atoms' entropy are left out. None is given where a barrier is too low for the theory, or from a molecule that the method binds by under 3kT. They haven't been checked against measurements, and aren't rates of growth or etching.", "tables": [{"of": "From the gas over the saddle. It's for a free site and an ideal gas at 1 Torr, and holds while adsorbed molecules mostly desorb again. None is given where they would mostly fill the site.", "rates": [{"celsius": 300, "log10_per_second": {"r²SCAN+rVV10": 0.7, "HSE06-D3(BJ)": 2.6, "rev-vdW-DF2": 0.0, "RPBE": -7.4, "ωB97M-V on a cluster": 1.7}, "spread_in_decades": 2.6}, {"celsius": 400, "log10_per_second": {"r²SCAN+rVV10": 0.8, "HSE06-D3(BJ)": 2.4, "rev-vdW-DF2": 0.2, "RPBE": -6.1, "ωB97M-V on a cluster": 1.6}, "spread_in_decades": 2.2}, {"celsius": 500, "log10_per_second": {"r²SCAN+rVV10": 0.9, "HSE06-D3(BJ)": 2.3, "rev-vdW-DF2": 0.3, "RPBE": -5.2, "ωB97M-V on a cluster": 1.6}, "spread_in_decades": 2.0}]}, {"of": "From the adsorbed complex over the saddle. The molecule can desorb instead, so this doesn't rank gases by how readily they react.", "rates": [{"celsius": 300, "log10_per_second": {"r²SCAN+rVV10": 7.6, "HSE06-D3(BJ)": 7.9, "rev-vdW-DF2": 7.3, "RPBE": null, "ωB97M-V on a cluster": 7.5}, "spread_in_decades": 0.6}, {"celsius": 400, "log10_per_second": {"r²SCAN+rVV10": 8.3, "HSE06-D3(BJ)": 8.6, "rev-vdW-DF2": 8.1, "RPBE": null, "ωB97M-V on a cluster": 8.2}, "spread_in_decades": 0.5}, {"celsius": 500, "log10_per_second": {"r²SCAN+rVV10": 8.8, "HSE06-D3(BJ)": 9.0, "rev-vdW-DF2": 8.6, "RPBE": null, "ωB97M-V on a cluster": 8.7}, "spread_in_decades": 0.4}]}, {"of": "Backwards from the path's end over the saddle.", "rates": [{"celsius": 300, "log10_per_second": {"r²SCAN+rVV10": -6.6, "HSE06-D3(BJ)": -6.4, "rev-vdW-DF2": -4.1, "RPBE": -6.6, "ωB97M-V on a cluster": -7.0}, "spread_in_decades": 2.9}, {"celsius": 400, "log10_per_second": {"r²SCAN+rVV10": -3.8, "HSE06-D3(BJ)": -3.7, "rev-vdW-DF2": -1.7, "RPBE": -3.8, "ωB97M-V on a cluster": -4.2}, "spread_in_decades": 2.5}, {"celsius": 500, "log10_per_second": {"r²SCAN+rVV10": -1.8, "HSE06-D3(BJ)": -1.7, "rev-vdW-DF2": 0.0, "RPBE": -1.8, "ωB97M-V on a cluster": -2.1}, "spread_in_decades": 2.1}]}]}, "states": {"about": "All of these are r²SCAN+rVV10's, unless a key names another method. An atom's number is its place in the cell, and a bonded neighbour is any atom within about 1.3 times the sum of the covalent radii, which at a saddle can be a mere contact. Energies count from the surface before the step, with any arriving gas far away. An imaginary wavenumber is from DFT's curvature along a direction that the optimiser's model gave, so its size is a lower limit. Stiff vibrations are the harmonic ones above 1300 cm⁻¹, of the atoms around the reacting bonds alone. Bader's charges are left out where their basins were doubtful, and on a slab with covalent bonds between like atoms, where their signs can mislead. Löwdin's are on another scale, and are too positive by the electrons that their orbitals miss, as their mean shows. A slab's gap and edges are those of the whole thin slab at its k-points, surface states and underside included, so they aren't the material's own. Those points omit Γ, so they can overstate even the slab's gap, and serve only to compare states. Where a molecule has no bound empty level, its LUMO is a state of its box. The dipole is the whole cell's, and is positive where its positive end is on top.", "in_order": [{"state": "the surface before the step", "is": "a minimum", "bonded_neighbours_Å": {"Ge11": "Ge23 2.43, Ge27 2.44, Ge12 2.50", "Ge12": "Ge11 2.50, Ge28 2.52, Ge24 2.52"}, "loewdin_charges_e": {"Ge11": 0.21, "Ge12": -0.1, "mean of all atoms": 0.03}, "gap_eV": {"r²SCAN+rVV10": 1.12, "HSE06-D3(BJ)": 1.5}, "band_edges_from_the_vacuum_eV": {"r²SCAN+rVV10": {"highest_filled": -5.08, "lowest_empty": -3.97}, "HSE06-D3(BJ)": {"highest_filled": -5.24, "lowest_empty": -3.74}}, "dipole_e_Å": 0.15}, {"state": "the arriving gas", "is": "a molecule of GeSiH₆", "lengths_Å": {"Ge159–Si160": 2.36}, "stiff_vibrations_per_cm": [2136, 2145, 2146, 2218, 2227, 2227], "bonded_neighbours_Å": {"Ge159": "H164 1.52, H165 1.52, H166 1.52, Si160 2.36", "Si160": "H163 1.48, H161 1.48, H162 1.48, Ge159 2.36"}, "loewdin_charges_e": {"Ge159": 0.24, "Si160": 0.43, "mean of all atoms": 0.05}, "homo_lumo_gap_eV": {"r²SCAN+rVV10": 7.11, "HSE06-D3(BJ)": 7.27}}, {"state": "the adsorbed complex", "is": "a minimum off the path, the lowest that was found with the gas whole, which may lie at another site", "energy_eV": -0.54, "lengths_Å": {"Ge159–Si160": 2.37, "H164–Ge11": 1.93, "Ge159–Ge11": 3.3}, "stiff_vibrations_per_cm": [1757, 2132, 2154, 2224, 2239, 2243], "bonded_neighbours_Å": {"Ge11": "H164 1.93, Ge23 2.45, Ge27 2.46, Ge12 2.55", "Ge159": "H166 1.52, H165 1.52, H164 1.59, Si160 2.37", "Si160": "H161 1.48, H162 1.48, H163 1.48, Ge159 2.37", "H164": "Ge159 1.59, Ge11 1.93"}, "loewdin_charges_e": {"Ge11": 0.19, "Ge159": 0.33, "Si160": 0.44, "H164": -0.05, "mean of all atoms": 0.03}, "gap_eV": {"r²SCAN+rVV10": 1.39, "HSE06-D3(BJ)": 1.79}, "dipole_e_Å": 0.46, "other_bonds_since_the_reactants": "Ge11–H164 formed"}, {"state": "the path's start", "is": "a minimum", "energy_eV": -0.48, "lengths_Å": {"Ge159–Ge12": 3.27, "Si160–Ge11": 4.12, "Ge159–Si160": 2.37}, "other_bonds_since_the_reactants": "Ge12–H164 formed"}, {"state": "the saddle", "is": "a saddle", "energy_eV": -0.04, "lengths_Å": {"Ge159–Ge12": 2.82, "Si160–Ge11": 3.38, "Ge159–Si160": 2.57}, "angles_deg": {"Si160–Ge159–Ge12": 60, "Ge159–Si160–Ge11": 114}, "imaginary_wavenumber_per_cm": 105, "stiff_vibrations_per_cm": [2113, 2132, 2144, 2153, 2228, 2260], "bonded_neighbours_Å": {"Ge11": "Ge23 2.52, Ge27 2.52, Ge12 2.64", "Ge12": "Ge28 2.47, Ge24 2.47, Ge11 2.64, Ge159 2.82, Si160 2.70", "Ge159": "H164 1.52, H165 1.53, H166 1.53, Si160 2.57, Ge12 2.82", "Si160": "H161 1.48, H162 1.48, H163 1.49, Ge159 2.57, Ge12 2.70"}, "loewdin_charges_e": {"Ge11": -0.1, "Ge12": 0.08, "Ge159": 0.31, "Si160": 0.48, "mean of all atoms": 0.03}, "gap_eV": {"r²SCAN+rVV10": 1.48, "HSE06-D3(BJ)": 1.89}, "dipole_e_Å": 0.39}, {"state": "the path's end", "is": "a minimum", "energy_eV": -2.13, "lengths_Å": {"Ge159–Ge12": 2.42, "Si160–Ge11": 2.37, "Ge159–Si160": 4.21}, "stiff_vibrations_per_cm": [2115, 2131, 2135, 2201, 2211, 2215], "bonded_neighbours_Å": {"Ge11": "Si160 2.37, Ge23 2.45, Ge27 2.45, Ge12 2.51", "Ge12": "Ge159 2.42, Ge28 2.45, Ge24 2.45, Ge11 2.51", "Ge159": "H166 1.53, H165 1.53, H164 1.53, Ge12 2.42", "Si160": "H161 1.49, H162 1.49, H163 1.49, Ge11 2.37"}, "loewdin_charges_e": {"Ge11": -0.03, "Ge12": 0.01, "Ge159": 0.27, "Si160": 0.43, "mean of all atoms": 0.03}, "gap_eV": {"r²SCAN+rVV10": 1.78, "HSE06-D3(BJ)": 2.17}, "dipole_e_Å": 0.2}]}, "structures": {"about": "Positions in Å of the reacting groups and the atoms that hold them, with the vacuum along +z. The slab is periodic in its plane, so two bonded atoms may be printed a cell apart. The minima and saddles are r²SCAN+rVV10's.", "the path's start": "Ge11 8.53 7.99 15.78; Ge12 10.98 7.98 15.05; Ge23 8.12 6.11 14.14; Ge24 11.89 5.95 14.03; Ge27 8.12 9.88 14.14; Ge28 11.89 10.03 14.05; Ge159 12.51 8.65 17.85; Si160 10.64 9.62 18.91; H161 9.86 10.42 17.94; H162 9.81 8.54 19.49; H163 11.15 10.50 20.00; H164 11.98 7.73 16.66; H165 13.50 9.60 17.20; H166 13.26 7.63 18.71", "the saddle": "Ge11 8.46 8.00 15.75; Ge12 11.04 8.00 15.17; Ge23 8.12 6.11 14.12; Ge24 11.87 5.96 14.05; Ge27 8.12 9.89 14.12; Ge28 11.87 10.04 14.05; Ge159 13.39 8.01 16.73; Si160 11.08 8.01 17.88; H161 10.30 9.26 17.94; H162 10.31 6.75 17.96; H163 12.02 8.02 19.04; H164 13.97 8.00 15.33; H165 13.82 9.28 17.45; H166 13.82 6.74 17.46", "the path's end": "Ge11 8.75 8.00 15.35; Ge12 11.25 8.00 15.34; Ge23 8.12 6.00 14.06; Ge24 11.88 6.00 14.07; Ge27 8.12 10.00 14.07; Ge28 11.88 10.00 14.06; Ge159 12.13 8.01 17.59; Si160 7.93 7.98 17.58; H161 8.24 9.26 18.25; H162 6.45 7.78 17.57; H163 8.56 6.87 18.33; H164 13.64 8.27 17.55; H165 11.47 9.10 18.43; H166 11.89 6.66 18.26"}, "run_times": ["relaxations with the learned potential PET-MAD and D3(BJ) (158 atoms): 27 s on 8 vCPUs (Intel Xeon).", "search for the step's paths with the learned potential PET-MAD and D3(BJ) (166 atoms): 5,616 s on 16 vCPUs (AMD EPYC).", "r²SCAN+rVV10 relaxation in our DFT code, with the learned potential PET-MAD choosing the steps, 4 runs (158 to 166 atoms): 108 to 300 s each on 16 vCPUs (AMD EPYC, Intel Xeon).", "r²SCAN+rVV10 single point in our DFT code, with a search for lower electronic states, 7 runs (158 to 166 atoms): 304 to 985 s each on 16 vCPUs (AMD EPYC, Intel Xeon).", "r²SCAN+rVV10 relaxation of a molecule in our DFT code, with the learned potential PET-MAD choosing the steps (8 atoms): 19 s on 8 vCPUs (AMD EPYC).", "r²SCAN+rVV10 single point of a molecule in our DFT code, with a search for lower electronic states (8 atoms): 21 s on 8 vCPUs (AMD EPYC).", "r²SCAN+rVV10 search for saddles and their ends in our DFT code, with the learned potential PET-MAD choosing the steps (166 atoms): 2,815 s on 16 vCPUs (AMD EPYC).", "rev-vdW-DF2 single point of a molecule in our DFT code, with a search for lower electronic states (8 atoms): 23 s on 8 vCPUs (Intel Xeon).", "RPBE single point of a molecule in our DFT code, with a search for lower electronic states (8 atoms): 13 s on 8 vCPUs (Intel Xeon).", "HSE06-D3(BJ) single point of a molecule in our DFT code, with a search for lower electronic states (8 atoms): 26 s on 8 vCPUs (Intel Xeon).", "rev-vdW-DF2 single point in our DFT code, with a search for lower electronic states (158 atoms): 143 s on 16 vCPUs (AMD EPYC).", "RPBE single point in our DFT code, with a search for lower electronic states (158 atoms): 138 s on 16 vCPUs (AMD EPYC).", "HSE06-D3(BJ) single point in our DFT code, with a search for lower electronic states (158 atoms): 40 s on one H200.", "rev-vdW-DF2 single points on 3 structures in our DFT code, with a search for lower electronic states (166 atoms): 556 s on 16 vCPUs (AMD EPYC).", "RPBE single points on 3 structures in our DFT code, with a search for lower electronic states (166 atoms): 1,001 s on 16 vCPUs (Intel Xeon).", "HSE06-D3(BJ) single points on 3 structures in our DFT code, with a search for lower electronic states (166 atoms): 121 s on one H100.", "r²SCAN+rVV10 force constants by finite differences in our DFT code, 4 runs (158 to 166 atoms): 803 to 5,054 s each on 16 vCPUs (AMD EPYC, Intel Xeon).", "r²SCAN+rVV10 force constants by finite differences in our DFT code (8 atoms): 204 s on 8 vCPUs (Intel Xeon).", "single points of a molecule or a capped cluster in HSE06-D3(BJ), ωB97M-V, r²SCAN+rVV10, in a triple-zeta basis, in our DFT code, 2 runs (8 to 21 atoms): 7 to 26 s each on 8 vCPUs (AMD EPYC, Intel Xeon).", "single points of a molecule or a capped cluster in HSE06-D3(BJ), ωB97M-V, r²SCAN+rVV10, in a triple-zeta basis, in our DFT code, 3 runs (29 atoms): 40 to 46 s each on 16 vCPUs (AMD EPYC, Intel Xeon)."]}